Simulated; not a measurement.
{"formula": "RbAg2ThCl8", "space_group": "P-1", "property": "refractive index and optical absorption", "method": {"name": "r²SCAN+rVV10 by independent particles, moved to HSE06's gap, without excitons, local fields, phonons or spin–orbit coupling", "program": "dft", "known_error": "We have no test on magnets, and in our tests on 54 other crystals with direct gaps over 1.2 eV, it missed the refractive index measured below the gap by 3% on average."}, "notes": ["The onsets share the error of HSE06's gap. We have no test on such magnets, and in our tests on 44 magnetic insulators of 3d metals HSE06 missed the measured gap by 0.7 eV on average.", "The remaining notes are on the crystal's structure and ground state.", "r²SCAN+rVV10 can choose the wrong magnetic order, or give one to a crystal that really has none."], "caution": "Some of these results are doubtful; see the notes after them.", "structure": {"cell": {"a": 6.403, "b": 6.258, "c": 9.183, "alpha": 99.34, "beta": 108.57, "gamma": 90.71}, "sites": [["Rb", "1a", 0, 0, 0], ["Ag", "2i", 0.4755, 0.3899, 0.8044], ["Th", "1b", 0, 0, 0.5], ["Cl", "2i", 0.2117, 0.489, 0.9571], ["Cl", "2i", 0.2387, 0.3724, 0.525], ["Cl", "2i", 0.2347, 0.8192, 0.3244], ["Cl", "2i", 0.3095, 0.9306, 0.7648]], "relaxed_in": "r²SCAN+rVV10", "starting_structure": "a calculated one from the Alexandria database"}, "values": {"refractive_index_at_long_wavelengths": 3.6, "electronic_permittivity": 17.5, "refractive_index_at_589_nm": 1.49, "refractive_index_at_589_nm_by_polarisation": {"at 14° from a": 0.82, "at 51° from c": 1.83, "at 29° from b": 1.83}, "birefringence_at_long_wavelengths": 4.766, "birefringence_at_589_nm": 1.015, "abbe_number": null, "onset_of_direct_absorption_at_1_per_μm_eV": 0.45, "onset_above_band_gap_eV": 0.0, "onset_of_direct_absorption_at_10_per_μm_eV": 0.45, "direct_absorption_at_589_nm_per_μm": 5.0, "efficiency_of_an_ideal_solar_cell_0.5_μm_thick_by_direct_absorption_percent": 10.8}, "ground_state": {"method": "r²SCAN+rVV10", "program": "dft", "energy_above_hull_meV_per_atom": 105, "magnetic_order": "antiferromagnetic"}, "notes_on_the_results": {"notes": ["Every transition is moved up by 0.26 eV, which makes the least direct gap 0.45 eV, as in HSE06. That is also its band gap, to within 0.02 eV.", "The transition across r²SCAN+rVV10's least direct gap is weak: its Kane energy 2|p|²/m is 0.30 eV, as a mean over polarisations. No transition at that point up to 3.0 eV higher has a mean Kane energy of 1 eV. But absorption is strong just above that gap, so the transition across the least direct gap doesn't describe the edge.", "Some polarisation reaches 1 per μm at 0.45 eV, and each has done so by 0.86 eV. But they don't all reach it at once until 4.46 eV.", "Up to 7 eV, the mean ε₂, smoothed by 0.1 eV, has 6 peaks, of which the lowest in energy and the most prominent are 33 at 0.5 eV, 0.65 at 1.5 eV, 0.71 at 2.0 eV and 3.5 at 6.8 eV.", "Light of 589 nm lies above the direct gap, so the index there is the real part of a complex one, which we haven't tested and which can change fast with the wavelength. The mean index rises by 0.1884 from 656 to 486 nm, for an Abbe number of 2.6, which doesn't count, since the crystal absorbs at or near those wavelengths.", "The mean indices, the absorption, its onsets and the efficiency are from n and k averaged over the three principal polarisations, whose permittivities are the eigenvalues of the complex tensor. The electronic permittivity is the mean of those eigenvalues in the static limit, and so needn't be the mean index squared. At 589 nm the three polarisations have indices of 0.82, 1.83 and 1.83, and coefficients 4πk/λ of 6.1, 8.2 and 0.60 per μm. The onsets that are given for single polarisations are for linear ones, which needn't be these. Where the polarisations differ much, a real film or powder can be far from their mean, depending on its grains' size and orientation.", "Sunlight (AM1.5G) offers 66.8 mA/cm² above the band gap of 0.44 eV, of which a film 500 nm thick on a mirror, with no reflection at its front, absorbs 61.1. With only the radiative loss of a perfect absorber with that gap, a film's efficiency would be 10.8%. That is as uncertain as the absorption near the edge.", "At photon energies where a polarisation has a negative ε₁ and an ε₂ under 0.05, it reflects light and hardly absorbs it, so its k counts as zero in the absorption, the onsets and the efficiency. That holds for a uniform film, and for these smeared lines, which have no far tails. Lines with tails could absorb much of that light, and so could a film of very fine grains, unless all three ε₁ are negative. Counting that k would raise the efficiency from 10.8 to 11.8%. Part of the solar current comes from photon energies at which a polarisation has a negative ε₁, and a flat face would reflect over 90% of its light. Leaving those k out would lower the efficiency from 10.8 to 8.7%.", "The shift exceeds the gap that it corrects, so the strength of the absorption near the edge is uncertain. Where that absorption is strong, the index is uncertain too, even at long wavelengths. In a magnet one shift for all transitions is crude, and those within an ion's own shell, which colour many such crystals, are missing.", "The remaining notes are on the crystal's structure and ground state.", "In r²SCAN+rVV10, a gap as narrow as this crystal's is often half the real one, or less."]}, "run_times": {"this_property": ["HSE06 single point with band energies, 2 runs (24 atoms, 12 k-points, spin-polarised): 1.7 min (bands at 7 k-points) and 1.9 min (bands at 10 k-points) on 32 vCPUs (Intel Xeon).", "PBEsol+U single point (24 atoms, 6 k-points, spin-polarised): 16 s on 4 vCPUs (Intel Xeon).", "HSE06 single point (24 atoms, 12 k-points, spin-polarised): 53 s on 32 vCPUs (Intel Xeon).", "r²SCAN+rVV10 single point with independent-particle optics (24 atoms, 160 k-points, 260 bands, k·p interpolation between the k-points, spin-polarised): 7.6 min on 16 vCPUs (Intel Xeon).", "r²SCAN+rVV10 single point with independent-particle optics (24 atoms, 160 k-points, 1 k-point for the optics, 55 empty bands, spin-polarised): 5.9 min on 16 vCPUs (Intel Xeon).", "Together these used 6.0 vCPU-hours."]}}